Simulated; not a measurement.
{"formula": "Sr5Nb4O15", "space_group": "P-3c1", "property": "relaxed structure and ground state", "method": {"name": "BLYP", "program": "dft", "in_general": "The crystal is relaxed with density functional theory in a plane-wave PAW code, using BLYP, a GGA functional, with spin. DFT starts from a learned potential's guess (PET-MAD or PET-OMat) where that lies near the starting structure, and from the starting structure too where the guess goes far. A few collinear magnetic orders are tried wherever a moment survives, and the relaxation keeps the starting symmetry unless such an order lowers it. All this is at 0 K, for perfectly ordered crystals, without zero-point energy, spin–orbit coupling, a Hubbard U or long-range dispersion forces."}, "values": {"volume_Å3_per_atom": 14.1, "density_g_per_cm3": 5.15, "formation_energy_eV_per_atom": -3.087, "band_gap_eV": 2.9, "least_direct_gap_eV": 2.96, "magnetic_order": "none"}, "structure": {"cell": {"a": 5.762, "c": 23.537}, "sites": [["Sr", "2a", 0, 0, 0.25], ["Sr", "4d", "1/3", "2/3", 0.0271], ["Sr", "4d", "1/3", "2/3", 0.3583], ["Nb", "4c", 0, 0, 0.0923], ["Nb", "4d", "1/3", "2/3", 0.1978], ["O", "6f", 0.4529, 0, 0.25], ["O", "12g", 0.0904, 0.3271, 0.4431], ["O", "12g", 0.1153, 0.3333, 0.6549]], "relaxed_in": "BLYP", "starting_structure": "a measured one from the Crystallography Open Database", "before_relaxation": {"space_group": "P-3c1", "cell": {"a": 5.666, "c": 22.968}, "sites": [["Sr", "2a", 0, 0, 0.25], ["Sr", "4d", "1/3", "2/3", 0.0311], ["Sr", "4d", "1/3", "2/3", 0.3578], ["Nb", "4c", 0, 0, 0.0908], ["Nb", "4d", "1/3", "2/3", 0.1972], ["O", "6f", 0.4639, 0, 0.25], ["O", "12g", 0.1096, 0.3327, 0.4443], ["O", "12g", 0.1252, 0.3339, 0.6535]]}}, "measured": ["Measured at an unlisted temperature: a = 5.666 Å and c = 22.968 Å (Teneze et al., Zeitschrift für Kristallographie - New Crystal Structures 215, 11, 2000; COD 8101224). The relaxed volume is 6.0% larger. In the measured cell, the relaxed fractional coordinates put every atom within 0.11 Å of its measured place."], "notes_on_the_results": {"notes": ["Relaxed Sr₅Nb₄O₁₅: space group P-3c1, 48 atoms in the primitive cell, 14.10 Å³ per atom, 5.15 g/cm³", "Neighbours: Sr1 has 12 O (3 at 2.61, 6 at 2.80 and 3 at 3.15 Å) [distorted SrO₁₂ cuboctahedron]. Sr2 has 6 O (3 at 2.56 and 3 at 2.64 Å) [6 more O at 3.38 to 3.45 Å]. Sr3 has 12 O (6 at 2.60 to 2.65 and 6 at 3.06 to 3.19 Å) [distorted SrO₁₂ cuboctahedron]. Nb1 has 6 O (3 at 1.88 and 3 at 2.24 Å) [NbO₆ octahedron, uneven bonds, angles 81 to 102°]. Nb2 has 6 O (3 at 1.97 and 3 at 2.09 Å) [NbO₆ octahedron, angles 87 to 96°]. O1 has 2 Nb at 2.09 Å (165° apart) and 4 Sr (1 at 2.61, 2 at 3.06 and 1 at 3.15 Å). O2 has 1 Nb at 1.88 Å and 3 Sr (1 at 2.56, 1 at 2.64 and 1 at 2.65 Å). O3 has 2 Nb at 1.97 and 2.24 Å (161° apart) and 3 Sr (1 at 2.60, 1 at 2.80 and 1 at 3.19 Å). The shortest Sr–Nb distance is 3.52 Å and Sr–Sr 3.56 Å.", "Formation energy: −3.087 eV per atom, from fcc Sr (space group Fm-3m), bcc Nb (space group Im-3m) and O₂ molecules.", "Magnetism: no moments survive from a start with parallel spins.", "Band gap (BLYP): 2.90 eV, indirect, from M to Γ. The least direct gap is 2.96 eV, at Γ."]}, "run_times": {"this_calculation": ["The learned potential PET-MAD, first guess at the structure, which DFT may not use (48 atoms): 15 s on 4 vCPUs (AMD EPYC).", "BLYP single point (48 atoms, 16 k-points, spin-polarised): 22 s on 4 vCPUs (AMD EPYC).", "BLYP single point (48 atoms, 98 k-points): 10 s on 16 vCPUs (AMD EPYC).", "BLYP relaxation (48 atoms, 16 k-points, 8 steps): 9 s on 16 vCPUs (AMD EPYC).", "BLYP single point with band energies, 2 runs (48 atoms, 16 k-points): 14 s (bands at 26 k-points) and 17 s (bands at 27 k-points) on 16 vCPUs (AMD EPYC).", "Together these used 16 vCPU-minutes."]}}